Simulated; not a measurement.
{"molecule": "B(SH)3", "what": "The cross section and rate for the ionisation of tris(sulfanyl)borane by electrons, with its polarisability, in the gas", "formula": "H3BS3", "ligands": {"SH": "sulfanyl"}, "about": "Each species is calculated as one molecule in vacuum, in its lowest form found. Molecules are chosen to fill series, and some have never been made.", "series": ["The ions of M(SH)3, in the gas", "The ions of BX3, in the gas", "The ions of BH₃₋ₙ(SH)ₙ, in the gas", "The ions of BBr₃₋ₙ(SH)ₙ, in the gas", "The ions of B(SH)ₙ, in the gas"], "method": {"structure": "The lowest form found of the neutral, a singlet, from starts that the learned potential OrbMol-v2 proposed. It was relaxed in ωB97X-D3(BJ), in PySCF.", "cross_section": "The binary-encounter-Bethe (BEB) model of Kim and Rudd (Phys. Rev. A 50, 3954), a formula with no fitted constant, on the binding and kinetic energies of Hartree–Fock orbitals from PySCF 2.15.1. Those are in def2-TZVP. The level with the largest share (95%) of the orbital that ωB97X-D3(BJ)'s ion lacks is moved to ωB97M-V's vertical ionisation energy, as is any that lies above that, and the others keep Hartree–Fock's energies, which are often too deep. The rates depend strongly on those levels, so they're rougher than the peak. It's the total over all the ions that a collision gives, but leaves out excitation followed by autoionisation. Orbitals of like energies are listed together. Atoms beyond Ne have that basis uncontracted, and SBKJC core potentials, after Huo and Kim (Chem. Phys. Lett. 319, 576). Ionisation from those cores is left out.", "on_G₀W₀'s_levels": "The same sum, on ωB97X-D3(BJ)'s orbitals in that basis, with their binding energies from PySCF's G₀W₀ (density-fitted, by analytic continuation), and with no level moved. Each estimates a band of the photoelectron spectrum, without spin–orbit coupling, though beyond about 20 eV a real band often breaks up into satellites. Levels that DFT puts deeper than 40 eV only keep DFT's energies, and are marked so. A level's make-up is Löwdin's, in the free atoms' orbitals.", "dipole_and_polarisability": "ωB97M-V without its VV10 term, in PySCF, with all electrons in x2c-TZVPPall and diffuse functions. The polarisability is the electronic part alone, from the dipole in small static fields."}, "checks_against_measurements": ["On 13 measured peak cross sections of main-group molecules (etchants, CO2 and halides of Si, Ga, Ge and Sn), BEB on Hartree–Fock's levels is off by a mean of 1.54 Å² (20.6%), and it misses the limits that were set beforehand (20% in values, 50% in their differences, and 85% of those with the right sign). Its mean signed error is -9.8%, and its largest is 3.71 Å². Its differences between related molecules are 38% off, and 10 of the 11 that are clearly not zero have the right sign. On those 13, BEB on G₀W₀'s levels is off by 22.7%, and misses the limits too. On 7 more (alcohols, oxides of nitrogen and C2H2), which are too few to judge, the two are off by 12.5% and 20.6%, or 16.1% and 19.5% with a rough value for SiMe4.", "The rates, and the cross sections away from the peak, aren't checked.", "On 240 measured photoelectron bands up to 20 eV, of 50 small closed-shell molecules with no metal (matched in order), G₀W₀ is off by a mean of 0.24 eV (1.6%) and at most 1.0 eV, which passes the limit of 3% that was set beforehand. On 58 measured first bands of closed shells, many with heavy atoms, G₀W₀ is off by a mean of 0.15 eV (1.3%) and at most 0.5 eV, which passes the limit of 3% that was set beforehand. Radicals' aren't checked.", "On 16 measured polarisabilities (of hydrides, halides, three metallocenes and OsO4), ωB97M-V is off by a mean of 0.31 Å³ (3.6%), which passes the limit of 6% that was set beforehand, as do its trends. It had no case like this one, so this counts as unchecked."], "vertical_ionisation_energy_eV": {"ωB97M-V": 9.82, "PBE0-D3(BJ)": 9.59, "r²SCAN-D4": 9.45, "B2GP-PLYP-D3(BJ)": 9.74, "CCSD(T)": 9.88}, "Hartree–Fock_orbitals_[binding_eV,kinetic_eV,electrons]": [[10.3, 18.7, 4, "moved to the ionisation energy"], [12.6, 15.8, 2], [12.6, 21.7, 4], [13.4, 20.5, 2], [16.3, 18.9, 4], [18.0, 23.9, 2], [26.5, 12.9, 4], [28.4, 13.6, 2], [209.0, 296.8, 2]], "BEB_cross_section_Å²": {"10 eV": 0.0657, "12 eV": 0.817, "15 eV": 2.65, "20 eV": 5.9, "30 eV": 10.0, "50 eV": 13.0, "70 eV": 13.2, "100 eV": 12.4, "200 eV": 9.32, "500 eV": 5.23, "1000 eV": 3.11}, "its_peak": {"eV": 64, "Å²": 13.3}, "BEB_rate_coefficient_for_Maxwellian_electrons_m³_per_s": {"kT = 2 eV": {"value": 4.4e-16, "with_the_methods'_highest_and_lowest_ionisation_energies": [4.3e-16, 5.4e-16]}, "kT = 3 eV": {"value": 3.5e-15, "with_the_methods'_highest_and_lowest_ionisation_energies": [3.4e-15, 3.9e-15]}, "kT = 5 eV": {"value": 2.1e-14, "with_the_methods'_highest_and_lowest_ionisation_energies": [2.1e-14, 2.3e-14]}, "kT = 10 eV": {"value": 1e-13, "with_the_methods'_highest_and_lowest_ionisation_energies": [1e-13, 1.1e-13]}}, "on_G₀W₀'s_levels": {"G₀W₀_levels_[binding_eV,kinetic_eV,electrons,make-up]": [[9.9, 19.0, 4, "99% S 3p"], [12.0, 22.0, 4, "78% S 3p"], [12.1, 16.2, 2, "68% S 3p, 29% B 2p"], [12.8, 20.8, 2, "68% S 3p"], [15.3, 18.8, 4, "55% S 3p, 24% H 1s"], [16.6, 24.4, 2, "52% S 3p, 21% B 2s"], [22.7, 13.0, 4, "64% S 3s"], [24.5, 13.7, 2, "60% S 3s, 21% B 2s"], [188.4, 296.4, 2, "99% B 1s", "DFT's"]], "BEB_cross_section_Å²": {"10 eV": 0.0192, "12 eV": 0.739, "15 eV": 2.89, "20 eV": 6.47, "30 eV": 11.0, "50 eV": 14.1, "70 eV": 14.3, "100 eV": 13.3, "200 eV": 9.95, "500 eV": 5.56, "1000 eV": 3.3}, "its_peak": {"eV": 62, "Å²": 14.4}, "BEB_rate_coefficient_for_Maxwellian_electrons_m³_per_s": {"kT = 2 eV": 4.6e-16, "kT = 3 eV": 3.7e-15, "kT = 5 eV": 2.3e-14, "kT = 10 eV": 1.1e-13}, "agreement": "Its first level, at 9.94 eV, is 1% above ωB97M-V's vertical ionisation energy. Its peak is 8% above that on Hartree–Fock's levels, and its rate at kT = 3 eV is 7% above theirs."}, "in_ωB97M-V": {"dipole_moment_D": 0.0, "mean_polarisability_Å³": 11.7}, "atoms_in_ωB97X-D3(BJ)_Å": "B 0.000 0.000 0.000; S 0.908 1.459 0.533; H 2.054 0.848 0.860; S 0.786 -1.618 0.052; H -0.243 -2.333 -0.420; S -1.695 0.158 -0.584; H -1.812 1.485 -0.438", "run_times": ["ωB97X-D3(BJ) relaxations of a neutral species, with its vibrations, and its single points in four functionals and with spin–orbit coupling, and its ions at that structure, its Hartree–Fock orbitals and its dipole in small fields, in PySCF (7 atoms): 276 s on 4 vCPUs (AMD EPYC).", "ωB97X-D3(BJ) single points of a neutral and its cation, with the neutral's Hartree–Fock orbitals and G0W0 levels, in PySCF (7 atoms): 39 s on 4 vCPUs (AMD EPYC)."]}